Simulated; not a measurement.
{"fragment": "SiBrCH3", "formula": "SiCH3Br", "face": "ScSi(010)", "about": "Part of a network of reactions for the thermal atomic layer deposition of ScSi on itself. The slab was cut from the crystal at rev-vdW-DF2's lattice (a = 3.975, b = 9.870, c = 3.658 Å), and is 7.6 Å thick, with its lowest 50% of atoms held and Sc and Si outermost. In rev-vdW-DF2 it had the lowest surface energy of 26 endings of 9 low-index faces that aren't polar, each in its smallest cell, at chemical potentials midway between those of the film's equilibria with its two neighbouring solids. In rev-vdW-DF2's tests of this slab with Cl, CO and an adatom, a finer k-mesh than the energies' moved an energy of adsorption by up to 0.01 eV (0.6%), a wider cell (where the site was the same) by 0.007 eV (0.3%), and more held layers by 0.02 eV (1.1%), where the percentages are of those energies' mean size. Its low work function can bring the program's warning of density in the vacuum, but 7.5 Å more vacuum moved the energies of HN(CH₃)₂, CH₃ and Br by at most 0.001 eV (0.1% of their binding).", "method": "Plane-wave PAW DFT. rev-vdW-DF2 made the structures and vibrations, from starts that learned potentials proposed, and r²SCAN+rVV10, optB88-vdW and RPBE are single points on those structures. optB88-vdW is close kin to rev-vdW-DF2, so their agreement shows little, and RPBE has no dispersion, so it binds large fragments too weakly. A star marks what is adsorbed. Each fragment is alone in its cell on a clean face, where a film that grows is crowded and rough. Energies are electronic, with no zero-point energy unless they say so. The slab is Sc32Si32, with its lowest 32 atoms held, in a cell of 1.16 nm² by 25 Å, with a dipole correction. Its k-mesh is 2×2 shifted for structures and 3×3 for energies, which are extrapolated from a Gaussian smearing of 0.2 eV. Each energy had a search for lower electronic states. rev-vdW-DF2's also tested for a magnet, and the other methods have spin only where it found one. Free molecules and solids were relaxed in rev-vdW-DF2 too, in cells and meshes of their own, and each method has one cutoff for them and the slab. Atoms count as bonded within 1.22 times the sum of their covalent radii plus 0.1 Å, and hollows of different stacking aren't told apart. Wavenumbers are with the slab held still, so by the reduced mass the stretch of a bond to one of its atoms is too low, by up to about half where that atom is much the lighter.", "search": "The learned potential PET-MAD relaxed 112 starts, which were made by docking it at random sites. Another learned potential relaxed 144 more starts. DFT relaxed 5 of the proposed structures.", "known_errors": ["Against 9 binding energies of H, O and small molecules on Ru, Rh and Ir, derived from measurements, the mean absolute error was 0.33 eV (29% of the mean size) in rev-vdW-DF2, 0.49 (43%) in r²SCAN+rVV10, 0.33 (29%) in optB88-vdW and 0.29 (25%) in RPBE. In rev-vdW-DF2, all of them were too strong. RPBE's error is mostly that of NH₃ and two alkanes, which it binds too weakly or not at all. In rev-vdW-DF2, 7 differences between them of over 0.2 eV (0.61 on average) were 25% off, and 100% had the right sign. So rev-vdW-DF2 missed our pass mark (0.2 eV and 25%, with differences under 50% off and 85% right in sign). Trends between faces are barely tested. No measured case had a halogen, a precursor or a large ligand, or was on Mo or a compound.", "A random 75 early fragments were searched again, about three times as hard and from another seed. In rev-vdW-DF2 that found a state over 0.1 eV lower (3% of a mean formation energy) in 6 of them, by at most 0.8 eV. The larger ones among them had had about 50 to 65 starts on PET-MAD, where later ones have 112."], "first_starts_that_became_something_else_on_PET-MAD": {"SiCH3* + Br*": 112}, "formation_energy_eV": {"reaction": "CH4(g) + SiH4(g) + HBr(g) → SiBrCH3* + 3 H2(g)", "rev-vdW-DF2": -0.11, "r²SCAN+rVV10": -0.06, "optB88-vdW": -0.26, "RPBE": 0.64, "range": "0.90 eV, 336% of their mean size (0.20 eV without RPBE)", "signs": "differ, but only by RPBE's"}, "in_rev-vdW-DF2": {"bonded": "C to 1 Sc; H to 1 Sc (×2); Br to 1 Sc", "bonds_to_the_slab_Å": {"C1–Sc(s)": [2.6], "H2–Sc(s)": [2.29], "H3–Sc(s)": [2.29], "Br6–Sc(s)": [2.71]}, "own_bonds_Å": {"C1–H2": 1.12, "C1–H3": 1.12, "C1–H4": 1.1, "C1–Si5": 1.94, "Si5–Br6": 2.5}, "bader_charge_e": -0.66, "bader_charges_e": {"C1": -0.76, "H2": -0.03, "H3": -0.03, "H4": 0.01, "Si5": 0.82, "Br6": -0.68}, "work_function_eV": {"clean": 2.93, "with_it": 3.73}, "d_band_centre_of_the_bonded_atoms_when_clean_eV": 1.38, "moment_of_the_cell_μB": 0.74, "largest_move_of_a_slab_atom_Å": 0.11, "wavenumbers_cm-1": "18 35 45 107 134 152 186 219 238 569 746 852 1098 1340 1385 2712 2787 2978", "structure_Å": "C1 0.00 0.00 2.61; H2 0.45 0.83 2.01; H3 -0.78 -0.53 2.02; H4 0.78 -0.71 2.94; Si5 -0.87 0.80 4.15; Br6 -2.43 2.23 2.81; Sc(s) 0.42 -0.39 0.08; Sc(s) -2.48 2.28 0.11"}, "doubts": ["Some of these results are doubtful; see the notes after them."], "notes_on_the_results": {"doubts": ["In DFT 3 of its 5 starts didn't stay whole, and the lowest of those became SiCH3* + Br*, so this minimum may be a high and short-lived one, whose energy is no guide to how strongly the face binds it."]}, "run_times": ["a search for a fragment's poses with the learned potential PET-MAD (70 atoms): 193 s on 16 vCPUs (Intel Xeon).", "relaxations with a learned potential, and not DFT (70 atoms): 22 s on one shared H100.", "rev-vdW-DF2 relaxation of a slab, 7 runs (64 to 70 atoms): 56 to 322 s each on 16 vCPUs (AMD EPYC, Intel Xeon).", "rev-vdW-DF2 single point on a slab, with a search for lower electronic states, 4 runs (64 to 70 atoms): 26 to 446 s each on 16 vCPUs (AMD EPYC, Intel Xeon).", "r²SCAN+rVV10 single point on a slab, with a search for lower electronic states, 2 runs (64 to 70 atoms): 99 to 315 s each on 16 vCPUs (AMD EPYC).", "optB88-vdW single point on a slab, with a search for lower electronic states, 2 runs (64 to 70 atoms): 34 to 253 s each on 16 vCPUs (AMD EPYC).", "RPBE single point on a slab, with a search for lower electronic states, 2 runs (64 to 70 atoms): 48 to 176 s each on 16 vCPUs (AMD EPYC, Intel Xeon).", "rev-vdW-DF2 force constants of an adsorbate by finite differences in the DFT code (70 atoms): 1,408 s on 16 vCPUs (Intel Xeon)."]}